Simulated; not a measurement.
{"formula": "Ca3Ta2O8", "space_group": "C2/c", "property": "refractive index and optical absorption", "method": {"name": "r²SCAN by independent particles, moved to HSE06's gap, without excitons, local fields, phonons or spin–orbit coupling", "program": "dft", "known_error": "In our tests on 54 crystals with direct gaps over 1.2 eV, it missed the refractive index measured below the gap by 3% on average, while Abbe numbers were about a quarter too high, and absorption near the edge was often only half the measured."}, "notes": ["The onsets share the error of HSE06's gap. In our tests on 35 oxides of early transition metals to which it gave over 4 eV, HSE06's gap was always wider than the measured one, mostly an edge of absorption, by 1.0 eV on average.", "Coordinates of k are in the reciprocal axes of the conventional cell.", "The remaining notes are on the crystal's structure and ground state.", "In a wide-gap oxide of Ti, V, Nb, Ta, Mo or W, the gap in r²SCAN is typically 0 to 15% below the measured edge of absorption, by our tests."], "caution": "The crystal's structure or ground state is in some doubt; see the notes after the results.", "structure": {"cell": {"a": 9.974, "b": 8.774, "c": 9.088, "beta": 113.41}, "sites": [["Ca", "4e", 0, 0.2223, 0.25], ["Ca", "8f", 0.1695, 0.0663, 0.0018], ["Ta", "8f", 0.0764, 0.3576, 0.6214], ["O", "8f", 0.023, 0.4199, 0.1122], ["O", "8f", 0.0602, 0.1583, 0.5293], ["O", "8f", 0.1228, 0.3117, 0.8566], ["O", "8f", 0.2227, 0.0955, 0.3169]], "relaxed_in": "r²SCAN", "starting_structure": "a calculated one from the Alexandria database"}, "values": {"refractive_index_at_long_wavelengths": 1.89, "electronic_permittivity": 3.57, "refractive_index_at_589_nm": 1.92, "refractive_index_at_589_nm_by_polarisation": {"at 15° from c": 1.88, "along b": 1.94, "at 38° from a": 1.94}, "birefringence_at_long_wavelengths": 0.051, "birefringence_at_589_nm": 0.056, "abbe_number": 41, "onset_of_direct_absorption_at_1_per_μm_eV": 5.97, "onset_above_band_gap_eV": 0.1, "onset_of_direct_absorption_at_10_per_μm_eV": 6.29, "direct_absorption_at_589_nm_per_μm": 0, "efficiency_of_an_ideal_solar_cell_0.5_μm_thick_by_direct_absorption_percent": 0.0}, "ground_state": {"method": "r²SCAN", "program": "dft", "energy_above_hull_meV_per_atom": 58, "magnetic_order": "none"}, "notes_on_the_results": {"notes": ["Every transition is moved up by 1.15 eV, which makes the least direct gap 5.90 eV, as in HSE06. The band gap in HSE06 is 5.87 eV, and without phonons nothing is absorbed between the two.", "The transition across r²SCAN's least direct gap, at the zone-boundary point k = (0.5, 0.5, 0), is forbidden or nearly so: its Kane energy 2|p|²/m is under 0.01 eV. The first transition at that point whose mean Kane energy is 1 eV or more lies 1.08 eV higher.", "Some polarisation reaches 1 per μm at 5.94 eV, and at 6.16 eV all of them do, a spread of 0.22 eV. The first polarisation lies along b and the last at 5° from c, 90° apart.", "Up to 13 eV, the mean ε₂, smoothed, has peaks of 5.2 at 7.4 eV, 4.4 at 10.2 eV and 4.5 at 11.3 eV.", "The remaining notes are on the crystal's structure and ground state.", "Another structure of this formula, one from the Materials Project in space group I4_1/a, lies 33 meV per atom below the crystal."]}, "run_times": {"this_property": ["HSE06 single point with band energies (26 atoms, 16 k-points, bands at 3 k-points): 28 s on 16 vCPUs (AMD EPYC).", "r²SCAN single point with independent-particle optics, 2 runs (26 atoms, 48 k-points): 33 s (1 k-point for the optics, 100 empty bands) and 13 min (128 empty bands) on 4 vCPUs (AMD EPYC).", "Together these used 60 vCPU-minutes."]}}